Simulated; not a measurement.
{"formula": "Li2Mg8Ni", "space_group": "C2/m", "property": "Bader charges", "method": {"name": "r²SCAN, with Bader's analysis of the density", "program": "our DFT code", "known_error": "In our tests on over 100 crystals, our DFT code's and VASP's mean charges of an element differed by 0.01 e in the median, and by about 0.3 e at most, in perchlorates, where our DFT code's match a calculation with all the electrons."}, "notes": ["Sites are numbered by element in the order of the structure's list, and are given only where an element's atoms differ by 0.05 e or more.", "A Bader charge is not an oxidation state: in a salt it's usually smaller, and in an alloy it also counts how the atoms share the space.", "Our own script averages the atoms' charges, and gives any maximum of the density on a bond between two like atoms of a non-metal or metalloid to those atoms.", "Electrons between the atoms, as in an electride, count as an atom's unless the density has a maximum there."], "values": {"mean_charges_e": {"Li": 0.83, "Mg": 0.38, "Ni": -4.7}, "charges_of_unlike_sites_e": {"Mg1": 0.82, "Mg2": 0.75, "Mg3": -1.11, "Mg4": 1.07}, "mean_basin_volumes_Å3": {"Li": 3.9, "Mg": 18.9, "Ni": 56.3}}, "structure": {"cell": {"a": 15.787, "b": 4.713, "c": 5.801, "beta": 93.01}, "sites": [["Li", "4i", 0.3518, 0, 0.8302], ["Mg", "4i", 0.0862, 0, 0.4085], ["Mg", "4i", 0.162, 0, 0.911], ["Mg", "4i", 0.2793, 0, 0.3649], ["Mg", "4i", 0.4669, 0, 0.2335], ["Ni", "2a", 0, 0, 0]], "relaxed_in": "r²SCAN", "starting_structure": "a calculated one from the Alexandria database"}, "ground_state": {"method": "r²SCAN", "program": "our DFT code", "energy_above_hull_meV_per_atom": 20, "magnetic_order": "none"}, "run_times": {"this_property": ["Our DFT code, r²SCAN single point with Bader charges (11 atoms, 480 k-points): 11 s on 16 vCPUs (AMD EPYC)."]}}